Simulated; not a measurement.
{"formula": "K3YAc2S6", "space_group": "C2/m", "property": "effective masses", "method": {"name": "r²SCAN+rVV10 without spin–orbit coupling or phonons, as the bare bands' conductivity masses, averaged over each edge's carriers at 300 K", "program": "The DFT code and BoltzTraP2 26.3.1", "known_error": "In our tests against HSE06 with spin–orbit coupling, r²SCAN's mean masses were 8% off for the electrons of 12 semiconductors and 13% off for the holes of nine, which were mostly too light."}, "notes": ["A carrier's mass is the harmonic mean over directions.", "The distance to the next band is the least at one k-point, among the states within 0.1 eV of the edge.", "Spin–orbit coupling on its heavy atoms can change the masses markedly.", "Coordinates of k are in the reciprocal axes of the conventional cell.", "The remaining notes are on the crystal's structure and ground state.", "The gap in r²SCAN+rVV10 is typically 20 to 30% too narrow, by our tests."], "values": {"electron_mass_mₑ": 0.61, "electron_masses_by_direction_mₑ": {"along b": 0.55, "at 14° from the normal to the bc plane": 0.59, "at 14° from c": 0.71}, "electron_density_of_states_mass_mₑ": 1.2, "effective_density_of_conduction_states_at_300_K_per_cm3": 3.2e+19, "conduction_bottom_at": "zone-boundary point k = (0, 1, 0)", "distance_to_the_next_conduction_band_eV": 0.33, "hole_mass_mₑ": 2.0, "hole_masses_by_direction_mₑ": {"along b": 1.6, "along a": 1.6, "normal to the ab plane": 4.2}, "hole_density_of_states_mass_mₑ": 3.1, "effective_density_of_valence_states_at_300_K_per_cm3": 1.4e+20, "valence_top_at": "Γ", "distance_to_the_next_valence_band_eV": 0.0}, "structure": {"cell": {"a": 7.422, "b": 12.858, "c": 7.697, "beta": 108.8}, "sites": [["K", "2a", 0, 0, 0], ["K", "4g", 0, 0.333, 0], ["Y", "2d", 0, 0.5, 0.5], ["Ac", "4h", 0, 0.1666, 0.5], ["S", "4i", 0.2572, 0, 0.7121], ["S", "8j", 0.2281, 0.343, 0.7132]], "relaxed_in": "r²SCAN+rVV10", "starting_structure": "a calculated one from the Alexandria database"}, "ground_state": {"method": "r²SCAN+rVV10", "program": "dft", "energy_above_hull_meV_per_atom": 16, "magnetic_order": "none"}, "notes_on_the_results": {"notes": ["Two bands meet at the valence top, to within 5 meV.", "The interpolation failed our checks on a uniform k-mesh of 180 points, so these masses are from one of 448, with any finer points near the band edges."]}, "run_times": {"this_property": ["r²SCAN+rVV10 single point with band energies, 12 runs (12 atoms, 3×3×3 k-mesh): from 6 s (bands at 55 k-points) to 83 s (bands at 779 k-points) on 16 vCPUs, summing to 6.8 min.", "BoltzTraP2, band interpolation and Boltzmann transport (12 atoms, 9 bands, 650 irreducible k-points): 28 s on 4 vCPUs (AMD EPYC).", "BoltzTraP2, band interpolation and Boltzmann transport (12 atoms, 9 bands, 2,333 irreducible k-points): 2.6 min on 32 vCPUs (Intel Xeon).", "Together these used 3.2 vCPU-hours."]}}